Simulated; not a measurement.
{"formula": "BiFe2PaO8", "space_group": "I-4m2", "property": "magnetic ground state among collinear orders", "method": {"name": "r²SCAN+U (U = 2.5 eV on Fe)", "program": "dft", "known_error": "On oxides and halides with a U in our tests, it told rightly whether a magnet has a net moment or is an antiferromagnet in 158 of 184, missed measured ordered moments by 0.3 μB on average, and gave an order to 10 of 11 that really have none."}, "notes": ["The moments are spins alone, and a site's is that within a sphere whose radius is about 0.4 of its atom's shortest bond.", "A label such as Fe1 counts that element's sites, in the structure's order.", "The values with spin–orbit coupling rest on a further run, with no atom moved and the spins started along c. All the others leave it out.", "The polarisation is averaged over about 0.1 eV.", "Moments that are too large can reverse the polarisation's sign, as they do in iron.", "Few compounds of Pa have been made, so a missing competing phase is likelier than usual."], "caution": "Some of these results are doubtful; see the notes after them.", "values": {"magnetic_order": "ferrimagnetic", "kind_of_order_is_decided_in_this_method": true, "net_moment_μB_per_formula_unit": 0.01, "magnetisation_T": 0.001, "site_moments_μB": {"Fe1": 3.71, "Fe2": -3.66, "Pa": 0.07, "O1": 0.08, "O2": -0.12}, "spin_polarisation_at_fermi_level_percent": 88, "with_spin_orbit": {"sizes_of_spin_moments_μB": {"Fe": 3.69}}, "without_it_on_the_same_k_points": {"sizes_of_spin_moments_μB": {"Fe": 3.69}}, "list_of_orders": [{"order": "the ground state's order (spins opposed in all of the Fe1–Fe2 pairs at 3.81 Å and none of the Fe1–Fe1 pairs at 5.91 Å)", "energy_meV_per_magnetic_atom": -51}, {"order": "spins opposed in half of the Fe1–Fe2 pairs at 3.81 Å and none of the Fe1–Fe1 pairs at 5.91 Å", "energy_meV_per_magnetic_atom": -46}, {"order": "spins opposed in half of the Fe1–Fe2 pairs at 3.81 Å and all of the Fe1–Fe1 pairs at 5.91 Å", "energy_meV_per_magnetic_atom": -46}, {"order": "parallel spins", "energy_meV_per_magnetic_atom": 0}]}, "structure": {"cell": {"a": 6.852, "c": 6.755}, "sites": [["Bi", "2a", 0, 0, 0], ["Fe", "2b", 0, 0, 0.5], ["Fe", "2c", 0, 0.5, 0.25], ["Pa", "2d", 0, 0.5, 0.75], ["O", "8i", 0.1877, 0, 0.3008], ["O", "8i", 0.3097, 0, 0.9447]], "relaxed_in": "r²SCAN+U (U = 2.5 eV on Fe)", "starting_structure": "a calculated one from the Alexandria database"}, "ground_state": {"method": "r²SCAN+U", "program": "dft", "energy_above_hull_meV_per_atom": 158}, "notes_on_the_results": {"notes": ["By their coarse meshes of k-points, the list's energies can be several meV off.", "Its opposed Fe moments are equal, as in an antiferromagnet, and it counts as ferrimagnetic only because no symmetry relates their sites. Spins are opposed in all of the Fe1–Fe2 pairs at 3.82 Å.", "This is the lowest state found from nine collinear starts. The list's distances and energies, per Fe, are from rougher runs with fewer k-points, on the structure relaxed from parallel spins. With the two compared states relaxed and with the full k-points, this state lies 54 meV per Fe below parallel spins. The list leaves out further states, from −40 up.", "The electrons with a U may settle in several states, and this is the lowest that a search found in this cell.", "The crystal comes out as a metal with its U, which suits insulators: a U favours moments, and an order of charges or orbitals that would open a gap can be missed."]}}